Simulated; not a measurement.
{"formula": "HgZnS2", "space_group": "Pmc2_1", "property": "piezoelectric response", "method": {"name": "r²SCAN, from the Berry phases and stresses of strained cells, the Born charges and the vibrations at Γ, at 0 K", "program": "dft", "known_error": "In our tests of r²SCAN on three crystals like wurtzite, d₃₃ was 2 to 20% from the measured one, and a soft crystal's coefficients, or those whose electrons' and atoms' parts largely cancel, can be much further off."}, "notes": ["The coefficients are the independent ones of one domain, in Voigt's notation, with x along a and y in the plane of a and b. e is for a held strain, and d for a free crystal. Both change sign in the inverted crystal.", "The values leave out spin–orbit coupling."], "caution": "The crystal's structure or ground state is in some doubt; see the notes after the results.", "values": {"largest_longitudinal_e_C_per_m2": 0.46, "largest_longitudinal_d_pC_per_N": 7.2, "largest_shear_d_pC_per_N": 14.2, "size_of_hydrostatic_d_pC_per_N": 1.7, "largest_longitudinal_g_mV_m_per_N": 54.4, "largest_thickness_coupling_k2_percent": 1.4, "largest_shear_thickness_coupling_k2_percent": 3.7, "largest_clamped_film_e31f_C_per_m2": 0.56, "largest_harvesting_figure_GPa": 2.5, "e_C_per_m2": {"e15": -0.27, "e24": -0.22, "e31": -0.31, "e32": -0.38, "e33": 0.46}, "d_pC_per_N": {"d15": -14.2, "d24": -11.1, "d31": -3.5, "d32": -5.4, "d33": 7.2}, "elastic_constants_GPa": {"C11": 94.8, "C12": 53.1, "C13": 43.7, "C22": 100, "C23": 48.4, "C33": 122, "C44": 20.0, "C55": 19.3, "C66": 20.1}}, "structure": {"cell": {"a": 3.951, "b": 6.954, "c": 6.565}, "sites": [["Hg", "2a", 0, 0.1729, 0], ["Zn", "2b", 0.5, 0.3378, 0.4914], ["S", "2a", 0, 0.1808, 0.3885], ["S", "2b", 0.5, 0.3565, 0.847]], "relaxed_in": "r²SCAN", "starting_structure": "a calculated one from the Alexandria database"}, "ground_state": {"method": "r²SCAN", "program": "dft", "energy_above_hull_meV_per_atom": 29, "magnetic_order": "none"}, "notes_on_the_results": {"notes": ["The longitudinal e is largest in size along c, at +0.46 C/m². Of that, −0.86 comes from the electrons with the atoms held, and +1.32 from the atoms' shifts, to which the vibration at 223 cm⁻¹ (76% S and 20% Zn, by kinetic energy) gives +0.95.", "A plate's most nearly longitudinal thickness vibration has a coupling k² of up to 1.4%, with the plate's normal along c. Along it, the static permittivity with the cell held is 14.1, and the stiffness against stretching is 122 GPa. A shear thickness vibration's k² is up to 3.7%, with the normal along (x, y, z) = (0.00, 0.54, 0.84). Its motion is along (x, y, z) = (0.00, 0.90, −0.43), with an e of 0.36 C/m² in size and a stiffness at zero field of 28.3 GPa. The static permittivity along that normal is 13.5.", "In a film that its substrate holds in the plane, the transverse coefficient e₃₁,f, which is the charge on its faces for a stretch in the plane, is up to 0.56 C/m² in size, with the film's normal along c. With that normal, e₃₁,f is −0.56 C/m² for a stretch along (x, y, z) = (0.00, 1.00, 0.00), against −0.47 for one across that. Of the −0.56, +0.80 comes from the electrons with the atoms held, and −1.36 from the atoms' shifts, to which the vibration at 223 cm⁻¹ (76% S and 20% Zn, by kinetic energy) gives −0.98. The harvesting figure e₃₁,f²/ε is up to 2.5 GPa, with the normal along c, where the film's relative permittivity is 14.3.", "In size, the largest longitudinal d is 7.2 pC/N, along c. The largest voltage coefficient g of a plate with electrodes on its faces, which is d over the free crystal's permittivity, both along its normal, is 54.4 mV m/N, along c. The largest shear coefficient of any cut is 14.2 pC/N in size, with the field along a, and the shear in a plane that contains the field. The hydrostatic coefficient, which is the polarisation that an equal pressure on all sides gives, is 1.7 pC/N in size. For a field along the polar axis, in whichever sense gives the larger result, the least of the three principal strain coefficients is −5.4 pC/N.", "The remaining notes are on the crystal's structure and ground state.", "Without spin–orbit coupling, a narrow gap in r²SCAN of a compound of Sb, Te, Hg or Tl can be too wide as well as too narrow."]}, "run_times": {"this_property": ["r²SCAN DFPT Γ-point phonons, permittivity and Born charges with their ground state (8 atoms, 128 k-points, 686-point k-mesh for the density and further k-points of its own for the field's response): 4.2 min on 16 vCPUs (Intel Xeon).", "r²SCAN single point with Berry-phase polarisation (8 atoms, 588 k-points): 42 s on 4 vCPUs (Intel Xeon).", "r²SCAN single point with Berry-phase polarisation, 6 runs (8 atoms, 588 k-points): 9 to 23 s each on 16 vCPUs, summing to 86 s.", "Together these used 92 vCPU-minutes."]}}